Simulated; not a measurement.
{"formula": "YbNiAl", "space_group": "P-62m", "property": "orbital make-up of the electronic states", "method": {"name": "r²SCAN, with Löwdin's projections of the states", "program": "our DFT code", "known_error": "In our tests on 61 crystals, our DFT code and VASP agreed within 0.05 eV on a centre and 1 point on a share nine times in ten, but another choice of orbitals often changes a share by 10 to 60% of itself, and typically moves a centre by 0.1 eV, or by 0.3 for an early metal's d and 0.7 for a metal's p."}, "notes": ["Our DFT code projects the states on free atoms' orbitals, made orthogonal by Löwdin's method, and our own script averages over energy, so counts and shares are approximate.", "A shell's centre is the mean energy of the middle 80% of its filled states, over all its element's atoms, and its marks are the means around their 10% and 90% points. Its count includes its share of the bonds, so a formally empty shell has one too.", "Energies are from the Fermi level, and states are counted down to −12 eV, or −17 for Yb 5d and Al 3p. A shell may have gaps between its marks, so its centre is a mean and needn't be a level. Weight in a distant band can pull a mark far out, and the centre too.", "Densities of states are of both spins, and are converged to about 5%, except beside narrow peaks and in dips. Those at the Fermi level are averaged over about 0.1 eV, so beside a steep edge they take in its tail.", "The rest of the states lies in shells that aren't named, such as most elements' outer s, or in no orbital, as between the atoms. Most metals' empty p shells aren't projected on, so their neighbours' counts and shares take in part of that weight.", "The d shell of Yb is wide enough to take in part of the neighbours' states, so its weight in the filled states and at the Fermi level can be too high.", "These states are calculated without spin–orbit coupling, which would split Yb 4f.", "The remaining notes are on the crystal's structure and ground state.", "r²SCAN binds trivalent Yb too weakly, by about 0.6 eV for each Yb atom beyond its usual error, and divalent YbCl₂ by 0.4, in our tests against measurement. It also puts Yb's filled 4f levels too high, which narrows the gap of a compound of divalent Yb or closes it."], "caution": "The crystal's structure or ground state is in some doubt; see the notes after the results.", "values": {"filled_shells": {"Yb 5d": {"electrons_per_atom": 2.1, "centre_eV": -2.74, "lower_mark_eV": -5.9, "upper_mark_eV": -0.5}, "Yb 4f": {"electrons_per_atom": 13.6, "centre_eV": -0.38, "lower_mark_eV": -0.6, "upper_mark_eV": -0.3}, "Ni 3d": {"electrons_per_atom": 8.9, "centre_eV": -1.9, "lower_mark_eV": -2.7, "upper_mark_eV": -1.0}, "Al 3p": {"electrons_per_atom": 2.1, "centre_eV": -2.77, "lower_mark_eV": -5.9, "upper_mark_eV": -0.5}}, "states_at_the_fermi_level_per_eV_per_atom": 1.1, "mean_states_per_eV_per_atom_in_ranges_from_the_fermi_level": {"−1.5 to 0 eV": 3.62, "−0.3 to 0 eV": 2.57, "0 to 0.3 eV": 0.77, "0 to 1.5 eV": 0.57}, "shares_at_the_fermi_level_percent": {"Yb 4f": 40, "Al 3p": 19, "Yb 5d": 17, "Ni 3d": 17, "the rest": 6}, "states_at_the_fermi_level_per_eV_per_atom_of_its_element": {"Yb 5d": 0.58, "Yb 4f": 1.32, "Ni 3d": 0.58, "Al 3p": 0.63}}, "structure": {"cell": {"a": 6.842, "c": 3.886}, "sites": [["Yb", "3f", 0.4173, 0, 0], ["Ni", "1a", 0, 0, 0], ["Ni", "2d", "1/3", "2/3", 0.5], ["Al", "3g", 0.7629, 0, 0.5]], "relaxed_in": "r²SCAN", "starting_structure": "a calculated one from the Materials Project"}, "ground_state": {"method": "r²SCAN", "program": "our DFT code", "energy_above_hull_meV_per_atom": 33, "magnetic_order": "none"}, "notes_on_the_results": {"notes": ["Within 1.5 eV of the Fermi level the density of states, per eV and atom and averaged over about 0.1 eV, is highest (17.24) at −0.35 eV. It stays above half of that from −0.47 to −0.28 eV. Within 1.5 eV of the Fermi level it is lowest (0.28) at +1.40 eV.", "The remaining notes are on the crystal's structure and ground state.", "Another structure of this formula, one built by analogy with a form of YbNiGa, in space group Pnma, lies 31 meV per atom below the crystal.", "Spin–orbit coupling takes the ground state's density of states at the Fermi level from 1.10 to 1.69 per eV per atom. So large a change may come from a sharp peak, and is then unreliable."]}, "run_times": {"this_property": ["Our DFT code, r²SCAN single point with density of states (9 atoms, 324 k-points, 2,057-point k-mesh for the density of states): 81 s on 4 vCPUs (AMD EPYC)."]}}